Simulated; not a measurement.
{"formula": "SrPt5Al2", "space_group": "Immm", "property": "electric field gradients and quadrupole couplings", "method": {"name": "r²SCAN", "program": "dft", "known_error": "These runs use's own PAW data, which differ from the ground state's."}, "notes": ["The gradients are for atoms at rest. Vzz is the tensor's principal value of largest size. A coupling is the size of eQVzz/h, for the isotope's tabulated quadrupole moment Q (Stone, IAEA, INDC(NDS)-0833, 2021). A site's number counts its element's sites in the structure's order.", "Spin–orbit coupling is left out, which can move the gradients at and beside Pt. In our tests it moved some heavy elements' by next to nothing, and Bi's in Bi₂Se₃ by over half."], "caution": "Some of these results are doubtful; see the notes after them.", "structure": {"cell": {"a": 3.928, "b": 7.084, "c": 10.143}, "sites": [["Sr", "2a", 0, 0, 0], ["Pt", "2d", 0.5, 0, 0.5], ["Pt", "8l", 0, 0.1968, 0.3516], ["Al", "4j", 0.5, 0, 0.262]], "relaxed_in": "r²SCAN", "starting_structure": "a calculated one from the Alexandria database"}, "values": {"sites": {"Sr": {"Vzz_1e21_V_per_m2": 2.8, "asymmetry": 0.42, "isotope": "87Sr", "quadrupole_coupling_size_MHz": 20.6, "highest_NQR_line_MHz": 3.39}, "Pt1": {"Vzz_1e21_V_per_m2": -8.16, "asymmetry": 0.01, "Vzz_axis": "along a"}, "Pt2": {"Vzz_1e21_V_per_m2": 13.7, "asymmetry": 0.64, "Vzz_axis": "at 66° to its shortest bond (to Al)"}, "Al": {"Vzz_1e21_V_per_m2": -2.02, "asymmetry": 0.93, "isotope": "27Al", "quadrupole_coupling_size_MHz": 7.17, "highest_NQR_line_MHz": 1.92}}}, "ground_state": {"method": "r²SCAN", "program": "dft", "energy_above_hull_meV_per_atom": 59, "magnetic_order": "none"}, "notes_on_the_results": {"notes": ["By Löwdin's projections in the DFT code, Pt1's d orbitals hold 9.04 electrons, and dxy + dx²−y² − (dxz + dyz)/2 − dz² is +0.02, with z along the axis of Vzz; Pt2's d orbitals hold 9.08 electrons, and dxy + dx²−y² − (dxz + dyz)/2 − dz² is −0.05, with z along the axis of Vzz. These counts move charge from anions to cations, so they compare only between sites with like neighbours, and to about 0.03 electron. A positive imbalance makes Vzz more positive, but uneven p orbitals, which aren't counted, often outweigh it.", "The gradient at Pt1 and Pt2 is what is left of large parts that cancel.", "At Sr and Al, a coarser mesh of k-points may change the gradient by up to a quarter, or by 0.04 × 10²¹ V/m² where it is small.", "We haven't compared a gradient at Pt1 and Pt2 with measurement, so the known error doesn't cover it.", "Where the asymmetry is near 1, Vzz's sign and axis say little."]}, "run_times": {"this_property": ["r²SCAN single point with electric field gradients (8 atoms, 3,072 k-points): 2.7 min on 4 vCPUs (Intel Xeon).", "r²SCAN single point with electric field gradients on a coarser k-mesh as a check (8 atoms, 1,536 k-points): 29 s on 4 vCPUs (Intel Xeon).", "r²SCAN single point (8 atoms, 640 k-points): 29 s on 4 vCPUs (AMD EPYC).", "Together these used 15 vCPU-minutes."]}}